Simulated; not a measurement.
{"material": "amorphous SiO₂/largely crystalline HfO₂ with an oxide layer of 50% Sc and 50% Zr", "family": "dipole layers between amorphous silica and largely crystalline hafnia", "design": {"dopant": "Sc", "codopant": "Zr", "share": 50}, "added_cations_1e14_per_cm2": {"Sc": 3.63, "Zr": 3.63}, "method": "Learned potentials made this structure. NEP89 quenched the two films, and PET-MAD relaxed them, and then, with every mass set to 25 u, melted the middle of the stack at 5000 K, held it at 3200 K for 4.5 ps, cooled it to 1400 K in 9 ps and then to 100 K, and relaxed it. r²SCAN at 500 eV (PAW, Γ point, dipole correction) then relaxed it for up to 12 steps, towards 0.12 eV/Å. Atoms tagged 0 stayed where the potentials put them, and those tagged 2 moved as one body. The undoped stacks' and crystalline oxides' values were calculated beforehand in the DFT code, with the same PAW files. A threshold shift is the vacuum step of a blank, which is the same stack with a layer of HfO₂, less this stack's.", "check_against_measurements": "This method missed its check: for six elements, differences between mean shifts were 0.32 V off, where 0.25 was allowed and predicting no change gives 0.44. That supports a large change's direction, and not its size. The other quantities are unchecked. Measured with Sc alone, in other stacks: −0.05 V for a whole film of its oxide, with fixed charge taken out (Adachi et al., ECS Transactions 11(4), 157, 2007). No measured shift was compared for Zr.", "limits": "There is no silicon channel, gate metal or fixed charge, and the layer was put at the interface by hand. The potentials have no explicit long-range electrostatics. PET-MAD's energies favour large dipoles more than r²SCAN's do, so it probably exaggerates differences between layers. The slab's free faces can set its gap. The melt's height is fixed by an assumed volume for each oxide, which the added thickness mostly repeats.", "note": "This is one small glass. Its step scatters from glass to glass by 0.6 to 1.2 V, depending on the layer, so only the mean of many is a prediction. A state's shares are as the DFT code divides it among the atoms, and another division would give other shares.", "zero_of_the_shifts": "The blank only adds HfO₂ to HfO₂, which should shift nothing, yet its vacuum step lies 0.26 ± 0.05 V from that of the stack with no layer, for an unknown cause. So the zero of these shifts is unsure by about that much, and those from the blank were mostly more negative than the measured ones. This layer's mean shift is negative from the blank and positive from the stack with no layer, so the calculation doesn't show which way it moves a threshold.", "threshold_shift_of_all_cells_V": {"mean": -0.01, "standard_error": 0.059, "cells": 127, "mean_from_the_stack_with_no_layer": 0.251}, "r2SCAN": {"vacuum_step_hafnia_less_silica_eV": -2.208, "slab_gap_eV": 3.92, "highest_filled_state_shares": {"Si": 0.02, "O": 0.96, "Hf": 0.0, "Sc": 0.0, "Zr": 0.01}, "lowest_empty_state_shares": {"Si": 0.0, "O": 0.39, "Hf": 0.6, "Sc": 0.0, "Zr": 0.0}, "threshold_shift_V": 0.729, "largest_force_left_eV_per_angstrom": 0.104, "dopants": {"Sc": {"effective_coordination_number": 4.79, "oxygen_bond_angstrom": 2.064, "share_of_its_oxygens_on_Si": 0.45, "share_of_its_oxygens_on_Hf": 0.6}, "Zr": {"effective_coordination_number": 4.99, "oxygen_bond_angstrom": 2.066, "share_of_its_oxygens_on_Si": 0.38, "share_of_its_oxygens_on_Hf": 0.38}}, "Si_O_Si_bridges": 40, "oxygens_on_one_Si": 16, "O_O_bonds": 0}, "structure_from_the_learned_potentials": {"cell_angstrom": [10.5, 10.5, 29.0], "elements": "Si O Si O O O O O O Si O O Si O O O Si O O O Si O O O Si O O O O O Si O Si Si Si Si Si Si O O O O O Si Si O O O Si O O Si O Si Si O O Si O Si O O O O Si O O O O O Si O O Hf O O O O O O O O Hf Hf O Hf O O Hf O O O O O O O O O Hf Hf Hf Hf Hf Hf Hf O Hf O O O O O Hf Hf Hf Hf O O O Hf O O O Hf O O O Hf O O O O O Hf Hf O O O O Hf O Hf O O O O O Sc O Sc Zr Zr O Zr Zr O Sc O O O O Sc O O O O", "tags": "0010100110000100011111110000010100001110001101101101011001100100011011102112212211121121212121122212121112211112112122112222112222121221121212211111111111111111111111", "positions_angstrom": [[4.132, 8.754, 5.929], [2.688, 8.373, 5.227], [9.856, 9.863, 12.114], [7.721, 10.191, 6.29], [8.347, 9.825, 11.579], [3.812, 10.216, 6.536], [1.936, 1.716, 6.047], [3.396, 0.014, 10.407], [2.906, 8.294, 11.942], [5.612, 3.394, 6.64], [0.353, 2.418, 8.137], [10.269, 0.332, 6.643], [8.254, 7.881, 8.464], [9.614, 2.9, 10.295], [8.756, 3.938, 7.899], [3.432, 5.638, 8.347], [9.342, 2.672, 8.73], [4.456, 2.551, 10.279], [6.726, 0.725, 13.636], [6.306, 4.666, 10.234], [4.433, 9.424, 16.18], [6.861, 1.974, 10.395], [0.747, 3.303, 12.522], [1.52, 6.718, 10.207], [0.407, 1.832, 6.598], [3.043, 1.366, 8.316], [9.001, 9.326, 8.447], [4.945, 4.82, 6.217], [0.233, 7.231, 5.548], [0.364, 8.818, 11.401], [9.237, 6.753, 5.987], [3.676, 7.994, 9.546], [8.638, 3.799, 6.272], [2.546, 6.866, 8.972], [3.883, 5.871, 6.792], [1.753, 7.31, 6.074], [1.423, 7.586, 11.611], [7.693, 4.047, 12.966], [2.083, 2.236, 10.756], [9.83, 2.774, 5.771], [2.514, 5.866, 5.897], [5.71, 3.415, 8.245], [3.036, 4.614, 11.914], [2.336, 3.154, 12.094], [7.04, 8.724, 6.071], [8.126, 4.519, 14.481], [3.419, 2.567, 13.219], [8.46, 1.379, 8.252], [5.909, 3.143, 9.822], [10.372, 0.895, 11.959], [4.424, 7.41, 6.817], [9.855, 8.532, 15.05], [5.634, 8.903, 5.266], [6.954, 6.024, 10.864], [10.027, 2.472, 11.813], [9.16, 6.843, 7.61], [8.917, 5.226, 5.559], [3.257, 1.538, 9.897], [7.782, 7.059, 9.835], [3.354, 1.25, 6.748], [6.888, 8.104, 7.592], [0.982, 6.683, 12.824], [7.098, 3.296, 5.975], [4.581, 2.198, 6.236], [8.854, 0.055, 7.402], [6.144, 3.519, 12.98], [5.649, 5.988, 14.116], [1.863, 7.658, 7.694], [7.958, 5.354, 12.008], [0.887, 8.28, 15.707], [3.855, 9.02, 10.794], [8.114, 7.74, 5.324], [9.161, 1.581, 23.719], [3.965, 5.12, 16.405], [5.18, 5.354, 19.459], [6.352, 1.579, 23.769], [9.162, 5.083, 23.716], [8.412, 8.655, 20.119], [1.422, 3.33, 21.957], [3.918, 8.58, 23.72], [5.643, 0.254, 18.997], [7.982, 5.004, 20.072], [1.509, 8.393, 17.674], [10.456, 10.328, 23.346], [9.397, 1.939, 15.447], [6.882, 4.955, 18.298], [3.912, 1.586, 23.715], [7.015, 8.136, 14.242], [7.79, 1.58, 22.246], [8.007, 1.66, 20.102], [3.954, 6.829, 21.76], [2.633, 8.542, 20.04], [9.168, 8.582, 23.72], [0.178, 3.404, 17.957], [5.637, 3.138, 18.528], [3.91, 5.083, 23.72], [6.351, 5.079, 23.77], [3.947, 3.337, 21.76], [4.379, 4.502, 13.392], [5.206, 6.83, 23.346], [6.827, 8.874, 18.55], [2.541, 5.081, 22.244], [9.551, 3.246, 19.675], [9.213, 6.693, 19.66], [3.876, 6.833, 19.648], [6.672, 3.33, 21.956], [10.459, 6.83, 23.341], [3.042, 5.596, 14.708], [8.358, 5.376, 16.834], [6.735, 1.466, 16.21], [0.12, 1.633, 20.021], [9.198, 3.329, 21.762], [3.935, 3.49, 19.545], [3.848, 10.184, 19.562], [7.789, 5.08, 22.246], [6.929, 1.603, 18.237], [9.201, 10.329, 21.762], [1.103, 5.081, 23.767], [8.184, 3.236, 18.02], [9.558, 0.028, 19.696], [1.102, 1.579, 23.773], [6.359, 8.582, 23.771], [6.676, 10.329, 21.954], [5.202, 3.33, 23.344], [7.52, 6.982, 18.506], [4.29, 0.4, 15.571], [6.677, 6.832, 21.959], [5.209, 10.328, 23.344], [1.426, 10.331, 21.958], [3.952, 10.327, 21.763], [2.88, 6.659, 17.792], [9.202, 6.832, 21.76], [5.809, 5.81, 16.751], [2.545, 8.581, 22.246], [2.538, 1.581, 22.246], [3.053, 3.966, 17.794], [2.686, 5.097, 20.114], [1.428, 6.832, 21.952], [0.221, 6.994, 18.335], [10.452, 3.329, 23.346], [0.512, 9.724, 18.619], [7.794, 8.58, 22.247], [1.109, 8.579, 23.769], [5.196, 8.38, 19.633], [5.255, 9.355, 11.623], [9.43, 7.005, 14.767], [4.68, 3.622, 15.318], [6.753, 0.406, 11.634], [9.851, 9.58, 13.763], [5.182, 1.785, 14.638], [9.549, 3.777, 16.301], [5.36, 7.901, 13.336], [0.65, 4.976, 16.071], [8.138, 0.504, 15.146], [7.397, 6.312, 15.218], [3.365, 9.451, 17.531], [1.26, 5.082, 18.294], [8.89, 9.327, 16.044], [5.893, 9.032, 16.815], [10.481, 5.053, 19.9], [5.759, 6.774, 11.637], [1.11, 6.314, 14.696], [8.668, 2.786, 12.65], [4.147, 8.363, 14.985], [8.163, 10.45, 18.198], [3.207, 1.58, 19.935]]}, "structure_after_r2SCAN": {"cell_angstrom": [10.5, 10.5, 29.0], "elements": "Si O Si O O O O O O Si O O Si O O O Si O O O Si O O O Si O O O O O Si O Si Si Si Si Si Si O O O O O Si Si O O O Si O O Si O Si Si O O Si O Si O O O O Si O O O O O Si O O Hf O O O O O O O O Hf Hf O Hf O O Hf O O O O O O O O O Hf Hf Hf Hf Hf Hf Hf O Hf O O O O O Hf Hf Hf Hf O O O Hf O O O Hf O O O Hf O O O O O Hf Hf O O O O Hf O Hf O O O O O Sc O Sc Zr Zr O Zr Zr O Sc O O O O Sc O O O O", "tags": "0010100110000100011111110000010100001110001101101101011001100100011011102112212211121121212121122212121112211112112122112222112222121221121212211111111111111111111111", "positions_angstrom": [[4.132, 8.754, 5.929], [2.688, 8.373, 5.227], [9.693, 9.951, 11.98], [7.721, 10.191, 6.29], [8.193, 9.902, 11.426], [3.812, 10.216, 6.536], [1.936, 1.716, 6.047], [3.122, 0.051, 10.432], [2.74, 8.336, 11.899], [5.612, 3.394, 6.64], [0.353, 2.418, 8.137], [10.269, 0.332, 6.643], [8.254, 7.881, 8.464], [9.558, 3.009, 10.276], [8.756, 3.938, 7.899], [3.432, 5.638, 8.347], [9.342, 2.672, 8.73], [4.476, 2.444, 10.304], [6.536, 0.841, 13.522], [6.155, 4.731, 10.239], [4.124, 9.619, 15.977], [6.91, 2.094, 10.392], [0.641, 3.367, 12.478], [1.449, 6.759, 10.149], [0.407, 1.832, 6.598], [3.043, 1.366, 8.316], [9.001, 9.326, 8.447], [4.945, 4.82, 6.217], [0.233, 7.231, 5.548], [0.225, 8.915, 11.275], [9.237, 6.753, 5.987], [3.63, 8.03, 9.537], [8.638, 3.799, 6.272], [2.546, 6.866, 8.972], [3.883, 5.871, 6.792], [1.753, 7.31, 6.074], [1.253, 7.659, 11.51], [7.542, 4.141, 12.929], [2.003, 2.385, 10.634], [9.83, 2.774, 5.771], [2.514, 5.866, 5.897], [5.71, 3.415, 8.245], [2.893, 4.733, 11.778], [2.203, 3.274, 11.983], [7.04, 8.724, 6.071], [7.91, 4.649, 14.451], [3.295, 2.695, 13.089], [8.46, 1.379, 8.252], [5.872, 3.183, 9.822], [10.223, 0.981, 11.866], [4.424, 7.41, 6.817], [9.62, 8.68, 14.908], [5.634, 8.903, 5.266], [6.836, 6.101, 10.826], [9.898, 2.561, 11.79], [9.16, 6.843, 7.61], [8.917, 5.226, 5.559], [3.174, 1.571, 9.888], [7.743, 7.079, 9.826], [3.354, 1.25, 6.748], [6.888, 8.104, 7.592], [0.73, 6.766, 12.699], [7.098, 3.296, 5.975], [4.581, 2.198, 6.236], [8.854, 0.055, 7.402], [5.992, 3.623, 12.933], [5.463, 6.133, 14.003], [1.863, 7.658, 7.694], [7.818, 5.446, 11.99], [0.652, 8.461, 15.558], [3.685, 9.085, 10.762], [8.114, 7.74, 5.324], [8.82, 1.83, 23.505], [3.701, 5.31, 16.233], [4.847, 5.59, 19.273], [6.012, 1.828, 23.556], [8.821, 5.333, 23.503], [8.084, 8.914, 19.903], [1.082, 3.579, 21.744], [3.577, 8.829, 23.506], [5.309, 0.502, 18.83], [7.647, 5.247, 19.882], [1.213, 8.644, 17.533], [10.116, 10.577, 23.132], [9.107, 2.068, 15.402], [6.564, 5.171, 18.125], [3.572, 1.835, 23.501], [6.774, 8.306, 14.171], [7.449, 1.83, 22.033], [7.657, 1.897, 19.898], [3.613, 7.078, 21.547], [2.28, 8.777, 19.803], [8.827, 8.831, 23.506], [-0.112, 3.612, 17.81], [5.299, 3.386, 18.33], [3.569, 5.333, 23.507], [6.01, 5.328, 23.557], [3.606, 3.586, 21.547], [4.22, 4.666, 13.264], [4.866, 7.079, 23.132], [6.489, 9.123, 18.368], [2.2, 5.331, 22.031], [9.218, 3.484, 19.478], [8.876, 6.936, 19.432], [3.55, 7.069, 19.437], [6.332, 3.58, 21.743], [10.118, 7.08, 23.128], [2.827, 5.766, 14.522], [8.145, 5.627, 16.773], [6.398, 1.686, 16.038], [-0.235, 1.868, 19.852], [8.858, 3.578, 21.549], [3.599, 3.736, 19.34], [3.508, 10.436, 19.346], [7.448, 5.33, 22.032], [6.577, 1.848, 18.046], [8.86, 10.578, 21.548], [0.762, 5.33, 23.554], [7.86, 3.448, 17.817], [9.217, 0.272, 19.473], [0.761, 1.828, 23.56], [6.018, 8.831, 23.558], [6.335, 10.579, 21.74], [4.861, 3.58, 23.13], [7.144, 7.23, 18.34], [3.986, 0.56, 15.303], [6.336, 7.081, 21.746], [4.868, 10.578, 23.131], [1.085, 10.58, 21.744], [3.611, 10.576, 21.549], [2.58, 6.888, 17.59], [8.861, 7.081, 21.546], [5.545, 6.012, 16.574], [2.204, 8.831, 22.032], [2.198, 1.83, 22.033], [2.723, 4.191, 17.603], [2.347, 5.347, 19.907], [1.088, 7.081, 21.738], [-0.081, 7.259, 18.169], [10.112, 3.578, 23.132], [0.187, 10.005, 18.405], [7.453, 8.83, 22.034], [0.768, 8.828, 23.555], [4.848, 8.634, 19.441], [5.078, 9.464, 11.571], [9.198, 7.152, 14.633], [4.427, 3.799, 15.189], [6.612, 0.493, 11.535], [9.642, 9.69, 13.621], [4.948, 1.956, 14.434], [9.27, 3.955, 16.146], [5.142, 8.033, 13.236], [0.385, 5.168, 15.925], [7.843, 0.64, 15.107], [7.196, 6.499, 15.114], [3.069, 9.696, 17.328], [0.935, 5.321, 18.09], [8.653, 9.444, 15.921], [5.593, 9.292, 16.632], [10.132, 5.303, 19.695], [5.634, 6.887, 11.552], [0.906, 6.503, 14.575], [8.559, 2.91, 12.644], [3.867, 8.481, 14.853], [7.83, 10.707, 17.951], [2.871, 1.828, 19.738]]}, "run_times": ["melt and quench of 2 cells with the learned potential PET-MAD, 64 runs (166 atoms): 2,042 to 5,586 s each on 4 vCPUs (AMD EPYC, Intel Xeon).", "r²SCAN relaxation, 128 runs (166 atoms): 121 to 901 s each on 16 vCPUs (AMD EPYC, Intel Xeon).", "HSE06 single point, 4 runs (166 atoms): 577 to 1,641 s each on 16 vCPUs (AMD EPYC, Intel Xeon)."]}